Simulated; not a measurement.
{"formula": "Sc2MgPd4Al", "space_group": "P4/mmm", "property": "surface energy and work function", "of": {"face": "(1 0 1)", "terminations": ["half a plane of Pd, with 2 Sc at 0.89 Å, 2 Pd at 1.82 Å and MgAl at 2.74 Å beneath it as cut", "half a plane of Pd, with MgAl at 0.89 Å, 2 Pd at 1.82 Å and 2 Sc at 2.74 Å beneath it as cut"]}, "method": {"name": "r²SCAN on a slab", "program": "dft", "known_error": "In our r²SCAN tests, work functions were 0.2 eV too low on average and up to 0.7 (37 faces of 16 crystals), and five elements' mean surface energies within 21% of measurement; compounds' are untested."}, "notes": ["The surface stress is rough: in our test on one face of a metal, it went from 0.8 to 1.9 N/m with the mesh and the thickness.", "The cut leaves half of one plane on each side, and a face that ends in a whole plane can have very different values.", "The slab's two sides differ, so its energy and stress are their means, and any pair of numbers is in the order of the terminations.", "The slab is bare and stoichiometric. A learned potential (PET-OMat) chose its cut and starting positions, from which r²SCAN relaxed it, with its middle held. A reconstruction may have been missed, and no other thickness was tried."], "structure": {"cell": {"a": 4.531, "c": 6.386}, "sites": [["Sc", "1a", 0, 0, 0], ["Sc", "1d", 0.5, 0.5, 0.5], ["Mg", "1b", 0, 0, 0.5], ["Pd", "4i", 0, 0.5, 0.2416], ["Al", "1c", 0.5, 0.5, 0]], "relaxed_in": "r²SCAN", "starting_structure": "a calculated one from the Open Quantum Materials Database", "slab": {"atoms": 24, "thickness_A": 11.1, "surface_cell": {"a": 4.53, "b": 7.83, "gamma": 90.0}}}, "values": {"mean_surface_energy_J_per_m2": 1.49, "work_function_eV": [3.54, 4.05], "mean_tensile_surface_stress_averaged_over_directions_N_per_m": 1.4, "outer_atoms_move_out_from_slab_middle_A": [{"Pd": -0.37}, {"Pd": -0.32}]}, "ground_state": {"method": "r²SCAN", "program": "dft", "energy_above_hull_meV_per_atom": 3, "magnetic_order": "none"}, "notes_on_the_results": {"notes": ["The cut breaks 16.9 Pd–Pd (3.20 to 3.30 Å), 16.9 Sc–Pd (2.74 to 2.80 Å), 11.3 Mg–Pd (2.80 Å), 8.5 Sc–Al (3.19 to 3.20 Å), 8.5 Sc–Mg (3.19 to 3.20 Å) and 5.6 Pd–Al (2.74 Å) bonds per nm², for the two new faces together.", "Another cut of this face gives 1.52 J/m², as the mean of its two sides.", "Another cut of this face gives 1.56 J/m²."]}, "run_times": {"this_property": ["The learned potential PET-OMat, first guess at the structure, which DFT may not use (8 atoms): 15 s on 4 vCPUs (AMD EPYC).", "The learned potential PET-OMat, screening and relaxations of candidate slabs, 4 runs (at most 112 atoms): from 24 s (1 face) to 2.6 min (13 faces) on 16 vCPUs (AMD EPYC), summing to 4.1 min.", "r²SCAN relaxation in a fixed cell, 7 runs (cell with vacuum): from 16 s (16 atoms, 64 k-points, 4 steps) to 2.6 min (48 atoms, 20 k-points, 5 steps) on 16 vCPUs, summing to 7.7 min.", "r²SCAN single point, 9 runs: from 8 s (16 atoms, 891 k-points) to 84 s (48 atoms, 42 k-points, cell with vacuum) on 16 vCPUs, summing to 6.5 min.", "r²SCAN single point, 4 runs: from 37 s (8 atoms, 1,584 k-points) to 86 s (8 atoms, 1,512 k-points) on 4 vCPUs (Intel Xeon), summing to 4.4 min.", "Together these used 5.2 vCPU-hours.", "These runs were for 7 cuts of its faces together."]}}